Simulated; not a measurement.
{"formula": "Mg4PdAgAu2", "space_group": "R-3m", "property": "plasma frequency and Fermi velocity", "method": {"name": "r²SCAN", "program": "The DFT code and BoltzTraP2 26.3.1", "known_error": "In our tests on 28 metals, its plasma frequencies missed the measured ones by 13% in the median and were mostly too high, most of all in the magnets Fe and FeSn, at 1.7 and 2.6 times the measured."}, "notes": ["BoltzTraP2 interpolated the bands from 1030 irreducible k-points. The sums over the Fermi surface are at 300 K, without spin–orbit coupling. The plasma frequency is Drude's, unscreened. All electrons are taken to have one mean free path λ, which isn't calculated. Correlations that make electrons heavier are left out."], "values": {"plasma_frequency_eV": 6.95, "rms_fermi_velocity_1e5_m_per_s": 11.2, "resistivity_times_mean_free_path_1e-16_ohm_m2": 12.0, "lowest_plasma_frequency_eV": 5.97, "highest_plasma_frequency_eV": 7.39, "resistivity_times_mean_free_path_along_best_axis_1e-16_ohm_m2": 10.8, "resistivity_times_mean_free_path_along_worst_axis_1e-16_ohm_m2": 15.5}, "structure": {"cell": {"a": 4.586, "c": 22.533}, "sites": [["Mg", "6c", 0, 0, 0.1223], ["Mg", "6c", 0, 0, 0.3725], ["Pd", "3a", 0, 0, 0], ["Ag", "3b", 0, 0, 0.5], ["Au", "6c", 0, 0, 0.2494]], "relaxed_in": "r²SCAN", "starting_structure": "a calculated one from the Alexandria database"}, "ground_state": {"method": "r²SCAN", "program": "dft", "energy_above_hull_meV_per_atom": 0, "magnetic_order": "none"}, "notes_on_the_results": {"notes": ["The plasma frequency is 7.39 eV in the ab plane and 5.97 along c, with a root mean square of 6.95. On their own k-mesh, these sums have 0.25 states per eV and atom at the Fermi level.", "The resistivity times λ is 10.8 × 10⁻¹⁶ Ω m² in the ab plane and 15.5 along c, with a harmonic mean of 12.0."]}, "run_times": {"this_property": ["r²SCAN single point with band energies, 2 runs (8 atoms, 392 k-points): 12 s (bands at 58 k-points) and 22 s (bands at 144 k-points) on 4 vCPUs (AMD EPYC).", "r²SCAN single point with band energies, 5 runs (8 atoms, 392 k-points): from 11 s (bands at 396 k-points) to 19 s (bands at 1,030 k-points) on 16 vCPUs (AMD EPYC), summing to 69 s.", "BoltzTraP2, band interpolation and Boltzmann transport, 4 runs (8 atoms, 5 bands): from 13 s (396 irreducible k-points) to 19 s (1,030 irreducible k-points) on 4 vCPUs (AMD EPYC), summing to 62 s.", "Together these used 25 vCPU-minutes."]}}